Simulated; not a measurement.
{"what": "The passage of one Pb atom through monolayer 1H-WSe₂ with one W vacancy.", "series": ["Metals through monolayer 1H-WSe₂ with one W vacancy (the metal changes)", "Pb through openings in monolayer 1H-WSe₂ (the opening changes)", "Pb through sheets with one metal vacancy (the sheet changes)"], "method": "Plane-wave PAW DFT in our DFT code, with a smooth cutoff about 450 eV, Gaussian smearing of 0.01 eV, a dipole correction and a search for lower electronic states at each minimum and top. Structures, and every value that names no other method, are from r²SCAN+rVV10 on Γ alone, at its own lattice constant. The values of HSE06+rVV10, rev-vdW-DF2, RPBE are single points at those structures, and not their own minima or saddles. HSE06's rVV10 has our DFT code's own fitted damping. RPBE has no dispersion. Each value under energies includes the change that r²SCAN+rVV10 gave on a Γ-centred 3×3 k-mesh. The periodic cell is neutral, with one guest, and the sheet free-standing, with no substrate, metal film or field. Energies are static, with no zero-point or thermal terms, and with collinear spin and no spin–orbit coupling.", "search": "The learned potential PET-MAD-S 1.6 proposed the structures: it dropped the atom on up to ten spots of each face (or of one, where they're alike) and put it at 16 random places in the sheet, all within 2.5 Å of the defect's middle, and relaxed 2 ways through, of which 1 had its minima relaxed in DFT. The minima and tops given here were then relaxed in r²SCAN+rVV10, with every atom free and the cell fixed, the tops by a climbing elastic band. The atom was also dropped into the widest channel in r²SCAN+rVV10 itself. The path is the lowest over all those hops, which may be joined through copies by symmetry. Hops that looked far lower than the highest weren't climbed. No path was tried on which the atom stays behind in place of one of the sheet's, so a lower route may exist.", "lab_check": "The barriers are unchecked, as we found no measured one for a metal's passage through a known opening. Against related measurements, mostly on supported sheets or bulk crystals, r²SCAN+rVV10 missed two of our marks. Taking a top under the free atom's energy plus 0.3 eV as passable, it gave 4 of 5 reported outcomes (3 of them inferred with DFT's help), but not the only one that was blocked, Au at bilayer silica. For K on graphene it gave a binding 46% (0.46 eV) stronger, and a height just over 7% lower, than those on graphite, against marks of 25% and 7%. It met our marks on 6 bond lengths in graphene's holes (1.2% off on average; 4 are EXAFS fits of N-doped carbon powders) and on adatoms' sites and magnetism (5 of 6 right, but not Co's site).", "known_errors": "The search can miss a lower path or minimum. A second one, with other random starts and twice the effort, moved 5 of 58 random cases' barriers by over 0.1 eV: one down by 0.4 eV (53%), and four up by 8 to 14%. Another learned potential led DFT to a barrier over 0.1 eV lower in 2 of 27 (by 4 to 5%), and to such a deeper minimum in 1 of 28 (by 7% of its binding). Cells about twice as large moved 10 barriers by 0.05 eV on average (1.5% of their mean, but 45% of the smallest), and their binding energies by up to 7%, though the cases that depend most on the k-mesh weren't among them. In 4 cases VASP, on the same structures, differed by up to 0.02 eV in the barrier (at most 8%) and up to 0.13 eV in the binding energy (29% of that one).", "definitions": "A minimum counts if the guest has pulled none of the sheet's atoms from its place and lies within 3.3 Å of the defect's axis, or else only where no other was found. A landing is the lowest such one that an atom dropped from that side relaxed into, which can lie within the sheet, or at which the proposed paths stopped at over 2.2 Å from the middle on that side, if the way from there has the same top. A barrier is the path's top over that landing, so it leaves out the energy to get away again afterwards. The binding energy is the free atom's and the empty sheet's, less that of the deepest minimum that counts, which needn't lie on the path. A height is over the sheet's middle plane, as that lies about the atom. The solid metal is fcc Pb.", "empty_sheet": {"cell": "W26Se54", "unstrained_lattice_constant_A": 3.299, "faces_are_alike": false, "widest_straight_channel_radius_to_the_nuclei_A": 1.87, "cell_moment_muB": {"r²SCAN+rVV10": 0.0, "HSE06+rVV10": 0.0, "rev-vdW-DF2": 0.0, "RPBE": 0.0}, "highest_filled_and_lowest_empty_level_from_the_upper_vacuum_eV": {"r²SCAN+rVV10": [-5.15, -4.73], "HSE06+rVV10": [-5.41, -4.64]}, "about": "This is the lowest form that was found from starts near the plain cut. One whose atoms have hopped to other sites could be lower.", "largest_move_as_the_opening_relaxed_A": 0.28}, "free_atom_moment_muB": {"r²SCAN+rVV10": 2.0, "HSE06+rVV10": 2.0, "rev-vdW-DF2": 2.0, "RPBE": 2.0}, "outcome": "A trap lies on the path, out of which the atom has to climb about 1.6 eV in r²SCAN+rVV10, more than the barrier from above. On the way from below the atom meets a trap, out of which it has to climb about 1.6 eV in r²SCAN+rVV10, more than the barrier from that side. In r²SCAN+rVV10 the cell's moment is 0 μB at the upper landing and 2 at the top, so the barrier assumes that the spin changes freely on the way. In r²SCAN+rVV10 the opening holds the atom 2.5 eV more tightly than the perfect sheet does, so getting away costs more than passing.", "energies": {"barrier_from_above_eV": {"r²SCAN+rVV10": 1.31, "HSE06+rVV10": 1.09, "rev-vdW-DF2": 1.25, "RPBE": 1.47}, "barrier_from_below_eV": {"r²SCAN+rVV10": 1.31, "HSE06+rVV10": 1.09, "rev-vdW-DF2": 1.23, "RPBE": 1.46}, "binding_energy_eV": {"r²SCAN+rVV10": 3.39, "HSE06+rVV10": 4.14, "rev-vdW-DF2": 3.11, "RPBE": 2.03}, "top_over_the_free_atom_eV": {"r²SCAN+rVV10": -1.87, "HSE06+rVV10": -2.49, "rev-vdW-DF2": -1.73, "RPBE": -0.76}, "top_over_the_deepest_minimum_eV": {"r²SCAN+rVV10": 1.52, "HSE06+rVV10": 1.65, "rev-vdW-DF2": 1.38, "RPBE": 1.27}, "deepest_minimum_over_the_solid_metal_eV": {"r²SCAN+rVV10": -0.29}, "top_over_the_solid_metal_eV": {"r²SCAN+rVV10": 1.23}, "deepest_minimum_over_an_adatom_on_the_perfect_sheet_eV": {"r²SCAN+rVV10": -2.47, "HSE06+rVV10": -3.19, "rev-vdW-DF2": -2.17, "RPBE": -1.61}, "top_over_an_adatom_on_the_perfect_sheet_eV": {"r²SCAN+rVV10": -0.95, "HSE06+rVV10": -1.54, "rev-vdW-DF2": -0.78, "RPBE": -0.34}}, "agreement": {"barrier_from_above": "The 4 functionals span 0.38 eV (29% of r²SCAN+rVV10's value), and agree on the sign.", "binding_energy": "The 4 functionals span 2.11 eV (62% of r²SCAN+rVV10's value), and agree on the sign.", "top_over_the_free_atom": "The 4 functionals span 1.73 eV (93% of r²SCAN+rVV10's value), and agree on the sign."}, "landing_from_above": {"height_A": 3.1, "nearest_neighbours_A": {"Se": [2.69, 2.7, 2.7]}, "guest_hirshfeld_moment_muB": 0.0, "guest_bader_charge_e": 0.83, "largest_move_of_a_sheet_atom_A": 0.59, "cell_moment_muB": {"r²SCAN+rVV10": 0.0, "HSE06+rVV10": 0.0, "rev-vdW-DF2": 0.0, "RPBE": 0.0}, "highest_filled_and_lowest_empty_level_from_the_upper_vacuum_eV": {"r²SCAN+rVV10": [-4.74, -4.31], "HSE06+rVV10": [-4.97, -4.21]}}, "landing_from_below": {"height_A": -3.11, "nearest_neighbours_A": {"Se": [2.69, 2.69, 2.7]}, "guest_hirshfeld_moment_muB": 0.05, "guest_bader_charge_e": 0.83, "largest_move_of_a_sheet_atom_A": 0.69, "cell_moment_muB": {"r²SCAN+rVV10": 2.0, "HSE06+rVV10": 2.0, "rev-vdW-DF2": 2.0, "RPBE": 2.0}, "highest_filled_and_lowest_empty_level_from_the_upper_vacuum_eV": {"r²SCAN+rVV10": [-4.98, -4.65], "HSE06+rVV10": [-5.24, -4.53]}}, "deepest_minimum": {"height_A": -0.0, "nearest_neighbours_A": {"Se": [2.76, 2.76, 2.76, 2.76, 2.76, 2.76]}, "guest_hirshfeld_moment_muB": 0.02, "guest_bader_charge_e": 0.93, "largest_move_of_a_sheet_atom_A": 0.49, "cell_moment_muB": {"r²SCAN+rVV10": 2.0, "HSE06+rVV10": 2.0, "rev-vdW-DF2": 2.0, "RPBE": 2.0}, "highest_filled_and_lowest_empty_level_from_the_upper_vacuum_eV": {"r²SCAN+rVV10": [-5.02, -4.68], "HSE06+rVV10": [-5.12, -4.59]}}, "top_of_the_path": {"height_A": 1.72, "nearest_neighbours_A": {"Se": [2.58, 2.6, 2.6]}, "guest_hirshfeld_moment_muB": 0.04, "guest_bader_charge_e": 0.9, "largest_move_of_a_sheet_atom_A": 0.77, "cell_moment_muB": {"r²SCAN+rVV10": 2.0, "HSE06+rVV10": 2.0, "rev-vdW-DF2": 2.0, "RPBE": 2.0}, "highest_filled_and_lowest_empty_level_from_the_upper_vacuum_eV": {"r²SCAN+rVV10": [-4.66, -4.31], "HSE06+rVV10": [-4.89, -4.19]}, "energy_of_bending_the_sheet_alone_eV": 1.96}, "path": {"about": "From above to below, in r²SCAN+rVV10, without the finer mesh. Energies count from the landing from above, and the images' include the smearing's entropy.", "steps": [{"minimum_eV": 0.0, "height_A": 3.1, "nearest_neighbours_A": {"Se": [2.69, 2.7, 2.7]}}, {"hop": "climbed", "top_eV": 1.35, "images_height_A": [3.1, 2.56, 1.72, 1.01, 0.54, 0.28, -0.0], "images_eV": [0.0, 0.43, 1.35, 0.7, 0.09, -0.15, -0.26], "images_cell_moment_muB": [0.0, 0.0, 2.0, 2.0, 2.0, 2.0, 2.0]}, {"minimum_eV": -0.26, "height_A": -0.0, "nearest_neighbours_A": {"Se": [2.76, 2.76, 2.76, 2.76, 2.76, 2.76]}}, {"hop": "climbed", "top_eV": 1.35, "images_height_A": [-0.0, -0.35, -0.88, -1.72, -2.7, -3.11], "images_eV": [-0.26, -0.1, 0.52, 1.35, 0.26, 0.01], "images_cell_moment_muB": [2.0, 2.0, 2.0, 2.0, 2.0, 2.0]}, {"minimum_eV": 0.01, "height_A": -3.11, "nearest_neighbours_A": {"Se": [2.69, 2.69, 2.7]}}], "crosses_this_far_from_the_axis_A": 0.0}, "structures": {"about": "Cartesian positions in Å, from r²SCAN+rVV10, of the guest and of 24 of the sheet's atoms about its way.", "cell": [[14.846, 8.572, 0.0], [-14.846, 8.572, 0.0], [0.0, 0.0, 17.0]], "empty": ["W 3.34 -0.06 0.00", "Se -3.28 1.87 1.69", "Se -3.23 1.89 -1.60", "Se 1.62 -0.92 1.52", "Se 1.77 -1.02 -1.77", "W -1.61 2.90 0.11", "Se 0.00 2.09 1.87", "Se 0.00 1.78 -1.42", "Se -1.66 4.84 1.73", "Se -1.64 4.77 -1.61", "W 1.61 2.90 0.11", "Se 3.28 1.87 1.69", "Se 3.23 1.90 -1.60", "Se 1.67 4.84 1.73", "Se 1.64 4.77 -1.61", "W -1.73 -2.85 -0.11", "Se 0.00 -3.72 1.54", "Se 0.00 -3.79 -1.74", "W 1.73 -2.85 -0.12", "Se 3.31 -3.81 1.62", "Se -3.31 -3.81 1.62", "W -3.34 -0.06 0.00", "Se -1.63 -0.92 1.52", "Se -1.76 -1.02 -1.76"], "landing_from_above": ["Pb 0.00 -0.04 3.28", "W 3.41 0.01 0.08", "Se -3.34 1.91 1.72", "Se -3.25 1.89 -1.61", "Se 2.02 -1.15 1.88", "Se 1.64 -0.94 -1.43", "W -1.67 2.91 0.11", "Se 0.00 2.32 1.98", "Se 0.00 1.72 -1.27", "Se -1.69 4.88 1.70", "Se -1.64 4.74 -1.64", "W 1.68 2.91 0.12", "Se 3.35 1.92 1.73", "Se 3.25 1.88 -1.60", "Se 1.69 4.88 1.70", "Se 1.64 4.73 -1.64", "W -1.77 -2.90 0.00", "Se 0.00 -3.75 1.62", "Se 0.00 -3.72 -1.64", "W 1.77 -2.89 0.01", "Se 3.39 -3.90 1.66", "Se -3.39 -3.90 1.65", "W -3.41 0.00 0.06", "Se -2.01 -1.14 1.85", "Se -1.67 -0.96 -1.48"], "landing_from_below": ["Pb 0.00 -0.04 -3.28", "W 3.42 -0.01 -0.04", "Se -3.25 1.87 1.59", "Se -3.33 1.94 -1.73", "Se 1.68 -0.94 1.50", "Se 2.00 -1.13 -1.83", "W -1.68 2.91 -0.09", "Se 0.01 1.80 1.41", "Se 0.00 2.28 -1.90", "Se -1.64 4.73 1.66", "Se -1.68 4.87 -1.68", "W 1.68 2.92 -0.07", "Se 3.26 1.89 1.63", "Se 3.33 1.91 -1.69", "Se 1.64 4.75 1.67", "Se 1.68 4.86 -1.67", "W -1.76 -2.89 -0.07", "Se -0.02 -3.71 1.62", "Se 0.02 -3.77 -1.65", "W 1.75 -2.89 -0.01", "Se 3.33 -3.82 1.70", "Se -3.33 -3.81 1.67", "W -3.42 -0.01 -0.12", "Se -1.57 -0.89 1.28", "Se -2.06 -1.17 -1.96"], "deepest_minimum": ["Pb 0.00 0.00 0.00", "W 3.48 -0.07 0.00", "Se -3.27 1.89 1.63", "Se -3.27 1.89 -1.63", "Se 1.89 -1.09 1.68", "Se 1.89 -1.09 -1.68", "W -1.68 3.05 0.00", "Se 0.00 2.19 1.68", "Se 0.00 2.19 -1.68", "Se -1.66 4.89 1.70", "Se -1.67 4.89 -1.70", "W 1.69 3.05 0.00", "Se 3.28 1.89 1.63", "Se 3.28 1.89 -1.63", "Se 1.67 4.89 1.70", "Se 1.67 4.89 -1.70", "W -1.80 -2.98 0.00", "Se 0.00 -3.78 1.63", "Se 0.00 -3.78 -1.63", "W 1.80 -2.98 0.00", "Se 3.40 -3.89 1.70", "Se -3.40 -3.89 1.70", "W -3.48 -0.07 0.00", "Se -1.89 -1.10 1.68", "Se -1.90 -1.10 -1.68"], "top_of_the_path": ["Pb 0.00 0.13 2.01", "W 3.46 -0.06 0.09", "Se -3.35 1.90 1.76", "Se -3.19 1.88 -1.52", "Se 2.17 -1.28 1.90", "Se 1.65 -0.95 -1.38", "W -1.68 3.04 0.22", "Se 0.00 2.71 2.16", "Se 0.00 1.70 -1.00", "Se -1.73 5.03 1.75", "Se -1.62 4.74 -1.62", "W 1.68 3.04 0.22", "Se 3.35 1.90 1.76", "Se 3.19 1.88 -1.52", "Se 1.73 5.03 1.75", "Se 1.62 4.74 -1.62", "W -1.77 -2.97 0.05", "Se 0.00 -3.84 1.67", "Se 0.00 -3.73 -1.62", "W 1.77 -2.97 0.05", "Se 3.44 -3.96 1.65", "Se -3.44 -3.96 1.65", "W -3.46 -0.06 0.09", "Se -2.17 -1.28 1.90", "Se -1.65 -0.95 -1.38"]}, "run_times": ["relaxation with r²SCAN+rVV10 in our DFT code (3 atoms): 8 s on 8 vCPUs (AMD EPYC).", "starting structures, relaxed by the learned potential PET-MAD-S 1.6 (80 atoms): 45 s on 4 vCPUs (AMD EPYC).", "r²SCAN+rVV10 relaxations in our DFT code, with searches for lower electronic states, 27 runs (80 to 81 atoms): 159 to 3,588 s each on 16 vCPUs (AMD EPYC, Intel Xeon).", "a search for resting places and paths, by the learned potential PET-MAD-S 1.6 (81 atoms): 452 s on 8 vCPUs (AMD EPYC).", "r²SCAN+rVV10 climbing elastic band in our DFT code, with a search for lower electronic states at its top, 2 runs (81 atoms): 1,940 to 2,499 s each on 16 vCPUs (AMD EPYC, Intel Xeon).", "single points in our DFT code, with searches for lower electronic states, by r²SCAN+rVV10, rev-vdW-DF2, RPBE, 6 runs (1 to 81 atoms): 247 to 3,158 s each on 16 vCPUs (AMD EPYC, Intel Xeon).", "HSE06+rVV10 single point in our DFT code, started from r²SCAN+rVV10's, with searches for lower electronic states, 4 runs (81 atoms): 92 to 104 s each on one H100.", "single points in our DFT code, with searches for lower electronic states, by r²SCAN+rVV10 (80 atoms): 880 s on 16 vCPUs (Intel Xeon).", "HSE06+rVV10 single point in our DFT code, started from r²SCAN+rVV10's, with searches for lower electronic states, 2 runs (1 to 80 atoms): 20 to 51 s each on one H200.", "r²SCAN+rVV10 relaxation of the solid metal in our DFT code (1 atoms): 16 s on 8 vCPUs (AMD EPYC)."]}